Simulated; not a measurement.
{"formula": "Ca2Zn3InGa4", "space_group": "P-4m2", "property": "plasma frequency and Fermi velocity", "method": {"name": "r²SCAN", "program": "The DFT code and BoltzTraP2 26.3.1", "known_error": "In our tests on 28 metals, its plasma frequencies missed the measured ones by 13% in the median and were mostly too high, most of all in the magnets Fe and FeSn, at 1.7 and 2.6 times the measured."}, "notes": ["BoltzTraP2 interpolated the bands from 654 irreducible k-points. The sums over the Fermi surface are at 300 K, without spin–orbit coupling. The plasma frequency is Drude's, unscreened. All electrons are taken to have one mean free path λ, which isn't calculated. Correlations that make electrons heavier are left out."], "structure": {"cell": {"a": 4.187, "c": 11.265}, "sites": [["Ca", "2g", 0, 0.5, 0.2596], ["Zn", "1a", 0, 0, 0], ["Zn", "2g", 0, 0.5, 0.634], ["In", "1b", 0.5, 0.5, 0], ["Ga", "1c", 0.5, 0.5, 0.5], ["Ga", "1d", 0, 0, 0.5], ["Ga", "2g", 0, 0.5, 0.8503]], "relaxed_in": "r²SCAN", "starting_structure": "a calculated one from the Alexandria database"}, "values": {"plasma_frequency_eV": 5.33, "rms_fermi_velocity_1e5_m_per_s": 8.87, "resistivity_times_mean_free_path_1e-16_ohm_m2": 16.7, "lowest_plasma_frequency_eV": 3.73, "highest_plasma_frequency_eV": 5.98, "resistivity_times_mean_free_path_along_best_axis_1e-16_ohm_m2": 13.9, "resistivity_times_mean_free_path_along_worst_axis_1e-16_ohm_m2": 27.6}, "ground_state": {"method": "r²SCAN", "program": "dft", "energy_above_hull_meV_per_atom": 29, "magnetic_order": "none"}, "notes_on_the_results": {"notes": ["The plasma frequency is 5.98 eV in the ab plane and 3.73 along c, with a root mean square of 5.33. On their own k-mesh, these sums have 0.27 states per eV and atom at the Fermi level.", "The resistivity times λ is 13.9 × 10⁻¹⁶ Ω m² in the ab plane and 27.6 along c, with a harmonic mean of 16.7."]}, "run_times": {"this_property": ["r²SCAN single point with band energies (10 atoms, 256 k-points, bands at 50 k-points): 37 s on 4 vCPUs (Intel Xeon).", "r²SCAN single point with band energies, 6 runs (10 atoms, 256 k-points): from 13 s (bands at 105 k-points) to 32 s (bands at 320 k-points) on 16 vCPUs (AMD EPYC), summing to 2.5 min.", "BoltzTraP2, band interpolation and Boltzmann transport, 4 runs (10 atoms, 6 bands): from 11 s (105 irreducible k-points) to 14 s (654 irreducible k-points) on 4 vCPUs (AMD EPYC), summing to 51 s.", "Together these used 45 vCPU-minutes."]}}